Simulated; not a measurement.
{"formula": "NbSiP", "space_group": "P4/nmm", "property": "surface energy and work function", "of": {"face": "(0 0 1)", "termination": "P, with Nb at 0.99 Å beneath it as cut"}, "method": {"name": "r²SCAN on a slab", "program": "dft", "known_error": "In our r²SCAN tests, work functions were 0.2 eV too low on average and up to 0.7 (37 faces of 16 crystals), and five elements' mean surface energies within 21% of measurement; compounds' are untested."}, "notes": ["The surface stress is rough: in our test on one face of a metal, it went from 0.8 to 1.9 N/m with the mesh and the thickness.", "The cut breaks 17.0 Nb–P (2.67 Å) bonds per nm², for the two new faces together.", "The slab is bare and stoichiometric. A learned potential (PET-OMat) chose its cut and starting positions, from which r²SCAN relaxed it. A reconstruction may have been missed, and no other thickness was tried."], "values": {"surface_energy_J_per_m2": 1.18, "work_function_eV": 5.42, "tensile_surface_stress_averaged_over_directions_N_per_m": 1.1, "outer_atoms_move_out_from_slab_middle_A": {"P": -0.07}}, "structure": {"origin_choice": 2, "cell": {"a": 3.429, "c": 7.753}, "sites": [["Nb", "2c", 0.25, 0.25, 0.2641], ["Si", "2a", 0.75, 0.25, 0], ["P", "2c", 0.25, 0.25, 0.6079]], "relaxed_in": "r²SCAN", "starting_structure": "a calculated one from the Alexandria database", "slab": {"atoms": 12, "thickness_A": 15.5, "surface_cell": {"a": 3.43, "b": 3.43, "gamma": 90.0}}}, "ground_state": {"method": "r²SCAN", "program": "dft", "energy_above_hull_meV_per_atom": 16, "magnetic_order": "none"}, "run_times": {"this_property": ["The learned potential PET-OMat, first guess at the structure, which DFT may not use (6 atoms): 7 s on 4 vCPUs (AMD EPYC).", "The learned potential PET-OMat, screening and relaxations of candidate slabs, 3 runs (at most 112 atoms): from 30 s (1 face) to 92 s (12 faces) on 16 vCPUs (Intel Xeon), summing to 2.6 min.", "r²SCAN relaxation in a fixed cell, 4 runs (cell with vacuum, 5 steps): from 9 s (12 atoms, 121 k-points) to 82 s (60 atoms, 33 k-points) on 16 vCPUs (Intel Xeon), summing to 2.9 min.", "r²SCAN single point, 4 runs: from 21 s (6 atoms, 2,304 k-points) to 49 s (6 atoms, 2,352 k-points) on 4 vCPUs (Intel Xeon), summing to 2.2 min.", "r²SCAN single point, 4 runs: from 21 s (12 atoms, 1,216 k-points) to 1.8 min (60 atoms, 64 k-points, cell with vacuum) on 16 vCPUs (Intel Xeon), summing to 3.3 min.", "Together these used 2.5 vCPU-hours.", "These runs were for 4 cuts of its faces together."]}}